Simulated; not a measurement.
{"formula": "Tl4CeY3Se8", "space_group": "R-3m", "property": "orbital make-up of the electronic states", "method": {"name": "r²SCAN+rVV10, with Löwdin's projections of the states", "program": "our DFT code", "known_error": "In our tests on 61 crystals, our DFT code and VASP agreed within 0.05 eV on a centre and 1 point on a share nine times in ten, but another choice of orbitals often changes a share by 10 to 60% of itself, and typically moves a centre by 0.1 eV, or by 0.3 for an early metal's d and 0.7 for a metal's p."}, "notes": ["Our DFT code projects the states on free atoms' orbitals, made orthogonal by Löwdin's method, and our own script averages over energy, so counts and shares are approximate.", "A shell's centre is the mean energy of the middle 80% of its filled states, over all its element's atoms, and its marks are the means around their 10% and 90% points. Its count includes its share of the bonds, so a formally empty shell has one too.", "Energies are from the valence-band top, and states are counted down to −12 eV, or −17 for Tl 6s, Tl 6p, Ce 5d, Y 4d and Se 4p. A shell may have gaps between its marks, so its centre is a mean and needn't be a level. Weight in a distant band can pull a mark far out, and the centre too.", "The shares of the highest filled and the lowest empty state are means over any states that are degenerate with them. Those within 0.3 eV can differ, since a flatter band nearby can outweigh that state.", "The rest of the states lies in shells that aren't named, such as most elements' outer s, or in no orbital, as between the atoms. Most metals' empty p shells aren't projected on, so their neighbours' counts and shares take in part of that weight.", "The d shells of Ce and Y are wide enough to take in part of the neighbours' states, so their weight in the filled states can be too high.", "These states are calculated without spin–orbit coupling, which would split Ce 4f, Se 4p and Tl 6p.", "The remaining notes are on the crystal's structure and ground state.", "r²SCAN leaves the 4f electron of trivalent Ce at the Fermi level, which can make an insulator a metal. A partly filled 4f shell has several states in r²SCAN, and a calculation can end in one that is up to 0.1 eV per atom above the lowest.", "r²SCAN+rVV10 can choose the wrong magnetic order, or give one to a crystal that really has none."], "caution": "The crystal's structure or ground state is in some doubt; see the notes after the results.", "structure": {"cell": {"a": 8.379, "c": 23.026}, "sites": [["Tl", "3a", 0, 0, 0], ["Tl", "9e", 0.5, 0, 0], ["Ce", "3b", 0, 0, 0.5], ["Y", "9d", 0.5, 0, 0.5], ["Se", "6c", 0, 0, 0.2352], ["Se", "18h", 0.1624, 0.8376, 0.0971]], "relaxed_in": "r²SCAN+rVV10", "starting_structure": "a calculated one from the Alexandria database"}, "values": {"filled_shells": {"Tl 6s": {"electrons_per_atom": 1.9, "centre_eV": -5.34, "lower_mark_eV": -6.7, "upper_mark_eV": -1.9}, "Tl 6p": {"electrons_per_atom": 0.9, "centre_eV": null, "lower_mark_eV": null, "upper_mark_eV": -2.6}, "Ce 5d": {"electrons_per_atom": 1.8, "centre_eV": null, "lower_mark_eV": null, "upper_mark_eV": -2.1}, "Ce 4f": {"electrons_per_atom": 1.2, "centre_eV": -0.25, "lower_mark_eV": -2.2, "upper_mark_eV": 0.0}, "Y 4d": {"electrons_per_atom": 1.7, "centre_eV": null, "lower_mark_eV": null, "upper_mark_eV": -2.1}, "Se 4p": {"electrons_per_atom": 4.6, "centre_eV": -3.02, "lower_mark_eV": -4.7, "upper_mark_eV": -1.9}}, "shares_within_0.3_eV_of_the_valence_band_top_percent": {"Ce 4f": 99}, "shares_within_0.3_eV_of_the_conduction_band_bottom_percent": {"Ce 4f": 67, "Y 4d": 16, "Tl 6p": 6, "Se 4p": 4, "Ce 5d": 4, "the rest": 4}, "shares_of_the_highest_filled_state_percent": {"Ce 4f": 99}, "shares_of_the_lowest_empty_state_percent": {"Ce 4f": 77, "Y 4d": 12, "Tl 6p": 7, "Se 4p": 1, "the rest": 2}, "other_spins_edge_below_the_valence_band_top_eV": 0.47, "other_spins_edge_above_the_conduction_band_bottom_eV": 0.13, "top_and_bottom_have_opposite_spins": false}, "ground_state": {"method": "r²SCAN+rVV10", "program": "our DFT code", "energy_above_hull_meV_per_atom": 4, "magnetic_order": "ferromagnetic", "kind_of_order_is_decided_in_this_method": false}, "notes_on_the_results": {"notes": ["Part of Tl 6p lies far down, among the s bands, which pull its lower mark down to −13.2 eV, and can pull its centre too, which comes out at −5.20 eV, so neither is given as a value.", "Part of Ce 5d lies far down, among the s bands, which pull its lower mark down to −12.3 eV, and can pull its centre too, which comes out at −4.11 eV, so neither is given as a value.", "Part of Y 4d lies far down, among the s bands, which pull its lower mark down to −11.8 eV, and can pull its centre too, which comes out at −3.93 eV, so neither is given as a value.", "The remaining notes are on the crystal's structure and ground state.", "The magnetic order is undecided, since the lowest states are too close to rank with confidence.", "The gap depends on the order: in r²SCAN+rVV10 and on the same k-points, another state, with opposed spins and no net moment, has a gap that is 0.06 eV wider.", "Beside the open 4f shell of trivalent Ce, the gap in r²SCAN+rVV10 usually opens at the 4f levels, and one of this size was typically a third of HSE06's in our tests."]}, "run_times": {"this_property": ["Our DFT code, r²SCAN+rVV10 single point with density of states (16 atoms, 5×5×5 k-mesh, 8×8×8 k-mesh for the density of states, spin-polarised): 3.0 min on 16 vCPUs (Intel Xeon)."]}}